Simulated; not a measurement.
{"formula": "Ca3Au4", "space_group": "R-3", "property": "optical response and colour of a metal", "method": {"name": "r²SCAN", "program": "dft", "known_error": "In our tests on 21 metals, its reflectance near 633 nm missed the measured one by 4 percentage points in the median, but by 19 to 28 in copper, TiN and AuAl₂, and in an earlier test by 38 in VN."}, "notes": ["The spectrum is that of independent particles, without local fields or spin–orbit coupling. The free electrons' damping isn't calculated, but taken as 0.1 eV. The transitions between bands are smeared by 0.1 eV, and their lifetimes, which would smooth peaks and dips, are left out.", "A reflectance is a flat surface's at normal incidence, and the colour is that of its mirror reflection in daylight. They and ε are means over polarisations. The film is free-standing and has that mean ε, and the sunlight is AM1.5G. The sphere is far smaller than the wavelength, and a value for a range is a mean over photon energy.", "r²SCAN puts the filled d bands of Au too high, so any transitions from them begin too low, in a true metal by some tenths of an eV.", "The lowest plasmon is taken as the first energy at which ε₁ rises through zero with an ε₂ under 2, or under 5 if that zero is sharp. The strongest peak of energy loss can lie far higher. Over 8 eV ε₁ often grazes zero, so the plasmon can be many eV wide, and another zero could have counted. Its energy hasn't been tested against measurement."], "values": {"unscreened_plasma_energy_of_free_electrons_eV": 3.57, "least_unscreened_plasma_energy_over_polarisations_eV": 3.48, "polarisation_of_plasmon_and_onset": "none, as they are those of the mean ε", "lowest_plasmon_eV": 10.92, "interband_onset_eV": null, "reflectance_percent": {"450 nm": 57, "550 nm": 57, "633 nm": 58, "650 nm": 57}, "permittivity_at_633_nm": {"ε1": -5.4, "ε2": 16}, "interband_ε2": {"0.5 eV": 76, "0.75 eV": 42, "1 eV": 23, "1.25 eV": 19, "1.5 eV": 15, "2 eV": 15, "3 eV": 6.0, "5 eV": 4.8}, "plasmonic_quality_−ε1/ε2_at_633_nm": 0.34, "colour_CIELAB": {"L*": 80, "a*": 1, "b*": 0, "C*": 1}, "sunlight_absorbed_by_an_opaque_piece_percent": 38, "daylight_through_a_10_nm_film_percent": 32, "width_of_hyperbolic_range_eV": 0.0, "absorption_of_a_small_sphere_in_water_um2_per_um3": {"400 to 700 nm": 27, "700 to 1350 nm": 6.9}, "mean_interband_ε2_from_800_to_2500_nm": 31}, "structure": {"cell": {"a": 13.765, "c": 5.934}, "sites": [["Ca", "18f", 0.0456, 0.2089, 0.2375], ["Au", "3a", 0, 0, 0], ["Au", "3b", 0, 0, 0.5], ["Au", "18f", 0.0544, 0.444, 0.39]], "relaxed_in": "r²SCAN", "starting_structure": "a calculated one from the Materials Project"}, "ground_state": {"method": "r²SCAN", "program": "dft", "energy_above_hull_meV_per_atom": 2, "magnetic_order": "none"}, "notes_on_the_results": {"notes": ["The free electrons' plasma energy is 3.57 eV (3.5 across c and 3.8 along c). The mean ε₁ first rises through zero at 3.85 eV, but with an ε₂ of 4.4 that is too damped to count as a plasmon. With such a loss a zero counts only if its width is under a fifth of its energy, and this one's width is 2.78 eV. The lowest zero that is sharp, or has little loss, is the plasmon at 10.92 eV.", "The mean ε₂ of the transitions between bands is already over 1 at 0.3 eV, the lowest energy that is looked at, so no onset is given. A clear window, in which it stays under 1 just above the plasmon, is looked for only where the plasmon lies under 5 eV.", "At 633 nm, depending on the polarisation, it reflects 59% across c and 55% along c, a contrast of 4 points.", "Between 0.5 and 5 eV, a small sphere of it in water absorbs with its most prominent peak at 3.36 eV, where its cross-section for each volume is 71 μm² per μm³ and ε is −2.7 + 4.6i for the polarisation that absorbs most. The sphere's plasmon needs ε₁ near −3.5 and a small ε₂.", "From 3.81 eV to 5.02 eV, ε₁ is negative for one polarisation and positive for another, and that is the widest of several such stretches. But to count as hyperbolic it has to be larger in size than ε₂ in both, and no such range is 0.05 eV wide. Within that stretch it comes nearest at 4.79 eV, where ε is 0.53 + 5.4i across c and −0.47 + 4.7i along c."]}, "run_times": {"this_property": ["r²SCAN single point with independent-particle optics (14 atoms, 200 k-points, 121 empty bands): 2.5 h on 16 vCPUs (AMD EPYC)."]}}